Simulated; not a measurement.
{"formula": "BeO", "space_group": "P6_3mc", "property": "point defect", "of": {"defect": "Cl on O's site"}, "method": {"name": "r²SCAN supercell at one k-point, searched from several starting structures in PBEsol, corrected for its size, and set against HSE06's band edges, with the energies of the states that are stable or nearly so from a larger supercell of 224 atoms", "program": "VASP 6.6.1, with our DFT code for the band edges and the permittivity, and pydefect 0.10.1 for the correction", "known_error": "Twenty donors' levels were 0.15 eV from measured ones on average, but the seven deeper than 0.1 eV were 0.4 off and the worst 1.4; formation energies were 0.5 eV off for Schottky and Frenkel pairs, nearly all in halides, and a like calculation of neutral oxygen vacancies was 0.8 eV off; those tests had no larger supercell."}, "notes": ["Charges from +1 to −1 were calculated, in a supercell of 104 atoms whose images lie 9.7 Å apart. There, at one mean-value k-point, away from Γ, VASP relaxed ten defect structures with PBEsol, and then, with r²SCAN, the best at each charge that the defect held. A relaxation stops, often at its first step in the second functional, once it is predicted to gain under 4 meV more in the first or 8 meV in the second, and that gain is counted. One that runs out of steps may have up to 50 meV left. The size correction (after Kumagai and Oba) uses a static permittivity of 6.7 to 7.5 by axis.", "The remaining notes are on the crystal's structure and ground state.", "The gap in r²SCAN is typically 20 to 30% too narrow, by our tests."], "caution": "Some of these results are doubtful; see the notes after them.", "structure": {"cell": {"a": 2.691, "c": 4.37}, "sites": [["Be", "2b", "1/3", "2/3", 0], ["O", "2b", "1/3", "2/3", 0.3777]], "relaxed_in": "r²SCAN", "starting_structure": "a measured one from the Crystallography Open Database"}, "values": {"host_band_gap_eV": 9.57, "stable_charges": [1, 0, -1], "transition_levels": [{"charges": "+1/0", "above_valence_band_eV": 8.45, "below_conduction_band_eV": 1.12}, {"charges": "0/-1", "above_valence_band_eV": 8.47, "below_conduction_band_eV": 1.1}], "formation_energy_with_fermi_level_at_valence_band_top_eV": {"+1": -1.93, "0": 6.52, "-1": 15.0}, "formation_energy_with_fermi_level_in_mid_gap_eV": 2.86, "growth_for_these_energies": {"favours_the_defect": "most", "chemical_potentials_from_elements_at_0_K_eV": {"Cl": -2.48, "O": -5.96}, "in_equilibrium_with": ["elemental Be", "solid BeCl₂ from the Materials Project"]}, "unpaired_electrons": {"+1": 0, "0": 1, "-1": 0}, "capture_of_a_carrier": {"charge_before": 0, "captures": "hole", "zero_phonon_line_eV": 8.45, "relaxation_energy_eV": 2.58, "mean_phonon_energy_meV": 104, "huang_rhys_factor": 24.9, "classical_barrier_to_nonradiative_capture_eV": 3.35, "emission_peak_if_radiative_eV": 5.87, "emission_width_at_300_K_eV": 1.24}}, "ground_state": {"method": "r²SCAN", "program": "our DFT code", "energy_above_hull_meV_per_atom": 0, "magnetic_order": "none"}, "notes_on_the_results": {"notes": ["Aligned by the mean electrostatic potential, HSE06's valence-band top lies 0.88 eV below r²SCAN's, and its conduction-band bottom 0.12 eV above r²SCAN's, whose gap is 8.58 eV with the supercell's settings. Unless it is said below, a deep level stays put while those edges move, so its depth changes by that edge's shift.", "With r²SCAN, VASP also relaxed the states that are stable or nearly so in a larger supercell, of 224 atoms whose images lie 12.5 Å apart, and corrected them likewise. That changed their energies by −0.08 eV at +1, −0.06 eV at 0 and −0.13 eV at −1. The results include those changes, while the structures, the relaxation that follows a capture and any other state's energy are the first cell's. Counting from the valence-band top, the first cell alone gave (+1/0) at 8.43 eV; (0/−1) at 8.54 eV.", "At a charge of +1, it has 4 Be at 1.98 to 2.02 Å, where O had 4 Be at 1.64 Å. At a charge of 0, with one unpaired electron and 37% of the atoms' spin on one Be, it has 4 Be at 1.96 to 2.21 Å, where O had 4 Be at 1.64 Å. At a charge of −1, it has 4 Be at 1.95 to 2.24 Å, where O had 4 Be at 1.64 Å.", "At a charge of 0 the defect can capture a hole from the valence-band top, which frees 8.45 eV. The atoms then move, by 1.6 amu^½ Å in mass-weighted distance, and give 2.58 eV to phonons, so the emission peaks at 5.87 eV. Of that relaxation, 0.38 eV is the correction for the cell's size, mostly for the ions' polarisation beyond it. The motion and its forces are only those within the cell. By the forces that set off that motion, the phonons' mean energy is 104 meV, and so the Huang–Rhys factor is 25. That makes the band 1.22 eV wide at half its height in the cold, and 1.24 eV at 300 K. The two states' parabolas cross 3.4 eV up, which is the classical barrier to capture without light. Any error in HSE06's gap passes into these energies. Stiff modes rule the phonons' mean energy, so the Huang–Rhys factor is a lower bound. The hole is taken from its band's edge, though by this method it first traps itself in this crystal, by 0.62 eV, which would lower the zero-phonon line by as much. In our tests in GaN, this method's emission peaks were 0.15 to 0.9 eV too low.", "Cl₂ and O₂ are taken as no richer than at 1000 K and 1 bar, and all else is at 0 K. With the Fermi level less than 1.93 eV above the valence-band top its energy is below zero, so it would form until it had pushed the Fermi level back.", "The charge 0 is stable by only 0.01 eV, which is within this method's error, so it may not be stable at all. Only the nearest neighbours are listed, so longer bonds may be left out. HSE06 often makes so wide a gap too narrow, by a few tenths of an eV or, in the widest, by over 2 eV, so levels may lie further from one edge or both than is given, and one just inside the true gap may be missed. The edges' error also passes into the formation energies of charged states, and of those with a shallow or localised carrier."]}, "run_times": {"this_property": ["Our DFT code, r²SCAN single point (4 atoms, 486 k-points): 7 s on 4 vCPUs (Intel Xeon Platinum 8259CL).", "Our DFT code, HSE06 single point (4 atoms, 245 k-points): 2 s on 16 vCPUs (AMD EPYC).", "Our DFT code, r²SCAN single point with band energies (4 atoms, 847 k-points, bands at 4 k-points): 4 s on 4 vCPUs (AMD EPYC).", "Our DFT code, r²SCAN DFPT Γ-point phonons, permittivity and Born charges with their ground state (4 atoms, 486 k-points, 486-point k-mesh for the density and further k-points of its own for the field's response): 9 s on 4 vCPUs (AMD EPYC).", "pydefect, finite-size charge corrections, 13 runs: 2 to 4 s each on 4 vCPUs (AMD EPYC), summing to 34 s.", "Its runs, timed or not, include those on the perfect crystal, and any on an element, but not those behind its hull of competing phases."]}}